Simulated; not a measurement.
{"formula": "C16H12N2O6Zn", "space_group": "P-1", "property": "orbital make-up of the electronic states", "method": {"name": "r²SCAN+rVV10, with Löwdin's projections of the states", "program": "our DFT code", "known_error": "In our tests on 61 crystals, our DFT code and VASP agreed within 0.05 eV on a centre and 1 point on a share nine times in ten, but another choice of orbitals often changes a share by 10 to 60% of itself, and typically moves a centre by 0.1 eV, or by 0.3 for an early metal's d and 0.7 for a metal's p."}, "notes": ["Our DFT code projects the states on free atoms' orbitals, made orthogonal by Löwdin's method, and our own script averages over energy, so counts and shares are approximate.", "A shell's centre is the mean energy of the middle 80% of its filled states, over all its element's atoms, and its marks are the means around their 10% and 90% points. Its count includes its share of the bonds, so a formally empty shell has one too.", "In our tests against measurement (in arXiv:1505.05245 and arXiv:2007.11150), r²SCAN put the d states of Zn and Cd 1.6 to 3.2 eV too high.", "Energies are from the valence-band top, and states are counted down to −12 eV, or −17 for Zn 3d. A shell may have gaps between its marks, so its centre is a mean and needn't be a level. Weight in a distant band can pull a mark far out, and the centre too.", "The shares of the highest filled and the lowest empty state are means over any states that are degenerate with them. Those within 0.3 eV can differ, since a flatter band nearby can outweigh that state.", "The rest of the states lies in shells that aren't named, such as most elements' outer s, or in no orbital, as between the atoms. Most metals' empty p shells aren't projected on, so their neighbours' counts and shares take in part of that weight.", "The remaining notes are on the crystal's structure and ground state.", "The gap in r²SCAN+rVV10 is typically 20 to 30% too narrow, by our tests."], "caution": "Some of these results are doubtful; see the notes after them.", "structure": {"cell": {"a": 7.927, "b": 7.726, "c": 13.047, "alpha": 101.8, "beta": 102.77, "gamma": 97.38}, "sites": [["N", "2i", 0.0452, 0.4791, 0.2783], ["N", "2i", 0.2153, 0.2881, 0.153], ["H", "2i", -0.0385, 0.3789, 0.5723], ["H", "2i", 0.0231, 0.1136, 0.8432], ["H", "2i", 0.2546, 0.767, 0.1364], ["H", "2i", 0.264, 0.3201, 0.6356], ["H", "2i", 0.2679, 0.9717, 0.7323], ["H", "2i", 0.32, 0.0706, 0.9316], ["H", "2i", 0.4192, 0.6131, 0.0181], ["H", "2i", 0.4247, 0.4392, 0.8286], ["H", "2i", 0.4322, 0.1783, 0.1328], ["H", "2i", 0.4502, 0.084, 0.7334], ["H", "2i", 0.4295, 0.6615, 0.5755], ["H", "2i", 0.4473, 0.7965, 0.6891], ["Zn", "2i", 0.2819, 0.3841, 0.3213], ["C", "2i", -0.0225, 0.2542, 0.9933], ["C", "2i", 0.0187, 0.0386, 0.4671], ["C", "2i", 0.0379, 0.5853, 0.827], ["C", "2i", 0.0346, 0.4279, 0.6565], ["C", "2i", 0.0642, 0.1315, 0.3878], ["C", "2i", 0.055, 0.3165, 0.1055], ["C", "2i", 0.0765, 0.1646, 0.9298], ["C", "2i", 0.196, 0.7177, 0.0501], ["C", "2i", 0.2091, 0.5593, 0.8715], ["C", "2i", 0.204, 0.3944, 0.6928], ["C", "2i", 0.2864, 0.6308, 0.9847], ["C", "2i", 0.2412, 0.1394, 0.979], ["C", "2i", 0.2917, 0.4611, 0.8002], ["C", "2i", 0.3056, 0.2015, 0.0914], ["C", "2i", 0.426, 0.7497, 0.3957], ["C", "2i", 0.4793, 0.9263, 0.4696], ["O", "2i", 0.035, 0.9083, 0.7053], ["O", "2i", 0.2054, 0.2476, 0.4224], ["O", "2i", 0.3798, 0.6204, 0.4364], ["O", "2i", 0.3959, 0.9818, 0.7561], ["O", "2i", 0.4264, 0.7335, 0.2987], ["O", "2i", 0.4738, 0.6795, 0.6543]], "relaxed_in": "r²SCAN+rVV10", "starting_structure": "a measured one from the Crystallography Open Database"}, "values": {"filled_shells": {"N 2p": {"electrons_per_atom": 3.6, "centre_eV": -4.43, "lower_mark_eV": -9.6, "upper_mark_eV": -0.8}, "H 1s": {"electrons_per_atom": 0.6, "centre_eV": -6.0, "lower_mark_eV": -9.7, "upper_mark_eV": -3.2}, "Zn 3d": {"electrons_per_atom": 10.0, "centre_eV": -4.1, "lower_mark_eV": -5.6, "upper_mark_eV": -2.2}, "C 2p": {"electrons_per_atom": 2.7, "centre_eV": -4.89, "lower_mark_eV": -10.1, "upper_mark_eV": -1.0}, "O 2p": {"electrons_per_atom": 4.8, "centre_eV": -3.3, "lower_mark_eV": -7.2, "upper_mark_eV": -0.8}}, "shares_within_0.3_eV_of_the_valence_band_top_percent": {"C 2p": 40, "O 2p": 39, "N 2p": 10, "Zn 3d": 7, "H 1s": 1, "the rest": 3}, "shares_within_0.3_eV_of_the_conduction_band_bottom_percent": {"C 2p": 74, "N 2p": 21, "O 2p": 1, "the rest": 4}, "shares_of_the_highest_filled_state_percent": {"O 2p": 58, "C 2p": 35, "Zn 3d": 3, "N 2p": 2, "the rest": 1}, "shares_of_the_lowest_empty_state_percent": {"C 2p": 79, "N 2p": 16, "O 2p": 1, "the rest": 3}}, "ground_state": {"method": "r²SCAN+rVV10", "program": "our DFT code", "energy_above_hull_meV_per_atom": 225, "magnetic_order": "none"}, "notes_on_the_results": {"notes": ["What a shell has below the lowest energy that is counted, as in the 2s bands of N, O and F, is left out, so its count can be short. That limit may run through a band here, so the marks and centres of C 2p may depend on it."]}, "run_times": {"this_property": ["Our DFT code, r²SCAN+rVV10 single point with density of states (74 atoms, 48 k-points, 320-point k-mesh for the density of states): 4.5 min on 16 vCPUs (AMD EPYC)."]}}